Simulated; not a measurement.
{"formula": "Ca6Mg5Sn", "space_group": "Cmmm", "property": "electric field gradients and quadrupole couplings", "method": {"name": "r²SCAN", "program": "dft", "known_error": "In our tests on 74 crystals, 83 quadrupole couplings of various elements lay typically 10% from the measured ones, and within 25% four times in five, though small ones can be far off."}, "notes": ["The gradients are for atoms at rest. Vzz is the tensor's principal value of largest size. A coupling is the size of eQVzz/h, for the isotope's tabulated quadrupole moment Q (Stone, IAEA, INDC(NDS)-0833, 2021). A site's number counts its element's sites in the structure's order.", "Spin–orbit coupling is left out, which can move the gradients at and beside Sn. In our tests it moved some heavy elements' by next to nothing, and Bi's in Bi₂Se₃ by over half."], "caution": "Some of these results are doubtful; see the notes after them.", "structure": {"cell": {"a": 5.556, "b": 16.778, "c": 7.81}, "sites": [["Ca", "4k", 0, 0, 0.2582], ["Ca", "8n", 0, 0.3379, 0.2525], ["Mg", "2b", 0.5, 0, 0], ["Mg", "4i", 0, 0.1676, 0], ["Mg", "4j", 0, 0.1757, 0.5], ["Sn", "2c", 0.5, 0, 0.5]], "relaxed_in": "r²SCAN", "starting_structure": "a calculated one from the Alexandria database"}, "values": {"sites": {"Ca1": {"Vzz_1e21_V_per_m2": -0.27, "asymmetry": 0.44, "isotope": "43Ca", "quadrupole_coupling_size_MHz": 0.268, "highest_NQR_line_MHz": 0.056}, "Ca2": {"Vzz_1e21_V_per_m2": -0.37, "asymmetry": 0.36, "isotope": "43Ca", "quadrupole_coupling_size_MHz": 0.369, "highest_NQR_line_MHz": 0.078}, "Mg1": {"Vzz_1e21_V_per_m2": 1.28, "asymmetry": 0.07, "Vzz_axis": "along c", "isotope": "25Mg", "quadrupole_coupling_size_MHz": 6.18, "highest_NQR_line_MHz": 1.85}, "Mg2": {"Vzz_1e21_V_per_m2": -0.17, "asymmetry": 0.15, "Vzz_axis": "along c", "isotope": "25Mg", "quadrupole_coupling_size_MHz": 0.797, "highest_NQR_line_MHz": 0.238}, "Mg3": {"Vzz_1e21_V_per_m2": -0.33, "asymmetry": 0.38, "Vzz_axis": "along c", "isotope": "25Mg", "quadrupole_coupling_size_MHz": 1.57, "highest_NQR_line_MHz": 0.457}, "Sn": {"Vzz_1e21_V_per_m2": -2.64, "asymmetry": 0.09}}}, "ground_state": {"method": "r²SCAN", "program": "dft", "energy_above_hull_meV_per_atom": 58, "magnetic_order": "none"}, "notes_on_the_results": {"notes": ["At Mg2, a coarser mesh of k-points changes the gradient by 14%.", "At Mg3, a coarser mesh of k-points changes the gradient by 8%.", "At Ca1, Ca2 and Sn, a coarser mesh of k-points may change the gradient by up to a quarter, or by 0.04 × 10²¹ V/m² where it is small."]}, "run_times": {"this_property": ["r²SCAN single point with electric field gradients, 2 runs (12 atoms): 14 s (270 k-points) and 15 s (540 k-points) on 16 vCPUs."]}}